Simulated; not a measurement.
{"formula": "C11H18CdO10", "space_group": "P-1", "property": "surface energy and band edges", "of": {"face": "(1 0 0)", "termination": "O (out of H2O), with H (out of CH2) at 0.33 Å, H (out of HO) at 0.56 Å, CO2 (out of CHO2) at 0.69 Å, H (out of CHO2) at 1.13 Å, O (out of HO) at 1.33 Å, CH (out of CH2) at 1.53 Å, 2 H (out of H2O) at 1.88 Å and 2 C at 2.05 Å beneath it as cut"}, "method": {"name": "r²SCAN+rVV10 on a slab, with HSE06 for the band edges that are marked so", "program": "dft", "known_error": "In our tests on ten faces, ionisation energies were on average 0.4 eV off in HSE06 and 0.8 in r²SCAN, and up to 1.1 and 1.7 too low (MgO), and seven faces' affinities 0.3 and 0.4 eV off on average, and up to 0.9 and 1.2; the surface energy is untested."}, "notes": ["The band edges are the crystal's own, and leave out the face's states in the gap.", "Layers, chains or molecules can stay where the learned potential left them, with forces under the limit, so the outer atoms' moves are unsure.", "The cut isn't flat, but goes round some atoms.", "The cut breaks 4.1 Cd–O (2.33 to 2.59 Å) bonds per nm², besides 4.1 H···O (1.71 to 1.97 Å) hydrogen bonds, for the two new faces together.", "The slab is bare and stoichiometric. A learned potential (PET-OMat) chose its cut and starting positions, from which r²SCAN+rVV10 relaxed it, with its middle held. A reconstruction may have been missed.", "The remaining notes are on the crystal's structure and ground state.", "The gap in r²SCAN+rVV10 is typically 20 to 30% too narrow, by our tests."], "caution": "Some of these results are doubtful; see the notes after them.", "structure": {"cell": {"a": 7.279, "b": 8.58, "c": 11.464, "alpha": 86.57, "beta": 86.63, "gamma": 88.56}, "sites": [["Cd", "2i", 0.2523, 0.2492, 0.4831], ["H", "2i", 0.0797, 0.715, 0.6478], ["H", "2i", 0.0483, 0.8935, 0.6134], ["H", "2i", 0.0301, 0.8144, 0.131], ["H", "2i", 0.0906, 0.3306, 0.1688], ["H", "2i", 0.1313, 0.5897, 0.9769], ["H", "2i", 0.2194, 0.5558, 0.5464], ["H", "2i", 0.2064, 0.4642, 0.7208], ["H", "2i", 0.1356, 0.5796, 0.4225], ["H", "2i", 0.2242, 0.8432, 0.2147], ["H", "2i", 0.2405, 0.9075, 0.0018], ["H", "2i", 0.2709, 0.5702, 0.0976], ["H", "2i", 0.2765, 0.8641, 0.7986], ["H", "2i", 0.3577, 0.5996, 0.7077], ["H", "2i", 0.3727, 0.5829, 0.953], ["H", "2i", 0.42, 0.3471, 0.8435], ["H", "2i", 0.4171, 0.661, 0.4179], ["H", "2i", 0.4733, 0.8309, 0.8832], ["H", "2i", 0.4693, 0.8329, 0.3709], ["C", "2i", 0.0343, 0.1757, 0.687], ["C", "2i", 0.0793, 0.8762, 0.2038], ["C", "2i", 0.1544, 0.1123, 0.0934], ["C", "2i", 0.1584, 0.2743, 0.0953], ["C", "2i", 0.2435, 0.0332, 0.0025], ["C", "2i", 0.2532, 0.3612, 1.0056], ["C", "2i", 0.2581, 0.5354, 0.0084], ["C", "2i", 0.3369, 0.122, 0.913], ["C", "2i", 0.3424, 0.2843, 0.9142], ["C", "2i", 0.4192, 0.8978, 0.8078], ["C", "2i", 0.4649, 0.1431, 0.2999], ["O", "2i", 0.0219, 0.7875, 0.5913], ["O", "2i", 0.0343, 0.3203, 0.6593], ["O", "2i", 0.0582, 0.0397, 0.1853], ["O", "2i", 0.1253, 0.0769, 0.6293], ["O", "2i", 0.2279, 0.5739, 0.7014], ["O", "2i", 0.2362, 0.5275, 0.4644], ["O", "2i", 0.3891, 0.0397, 0.3665], ["O", "2i", 0.4293, 0.06, 0.82], ["O", "2i", 0.4482, 0.2878, 0.3175], ["O", "2i", 0.4802, 0.2722, 0.6098]], "relaxed_in": "r²SCAN+rVV10", "starting_structure": "a measured one from the Crystallography Open Database", "slab": {"atoms": 240, "thickness_A": 21.8, "surface_cell": {"a": 8.58, "b": 11.46, "gamma": 86.6}}}, "values": {"surface_energy_J_per_m2": 0.31, "ionisation_energy_eV": 6.06, "electron_affinity_eV": 1.99, "ionisation_energy_hse06_eV": 6.54, "electron_affinity_hse06_eV": 1.61, "gap_at_face_eV": 3.88, "filled_surface_states_above_valence_top_eV": 0.19, "tensile_surface_stress_averaged_over_directions_N_per_m": 0.1, "outer_atoms_move_out_from_slab_middle_A": {"O": -1.4}}, "ground_state": {"method": "r²SCAN+rVV10", "program": "dft", "energy_above_hull_meV_per_atom": 139, "magnetic_order": "none"}, "notes_on_the_results": {"notes": ["Relaxing moves O atoms by up to 1.6 Å, so the values are of a face that has rearranged, and may no longer end as it was cut.", "Another cut of this face gives 0.32 J/m².", "The remaining notes are on the crystal's structure and ground state.", "Its volume ends 6% smaller than in the measured structure from which it began. The calculation leaves out thermal and zero-point expansion."]}, "run_times": {"this_property": ["The learned potential PET-OMat, first guess at the structure, which DFT may not use (80 atoms): 59 s on 4 vCPUs (AMD EPYC).", "The learned potential PET-OMat, screening and relaxations of candidate slabs, 6 runs: from 11 s (at most 128 atoms) to 30 min (at most 200 atoms, 7 faces) on 16 vCPUs, summing to 53 min.", "r²SCAN+rVV10 relaxation in a fixed cell, 10 runs (cell with vacuum): from 98 s (160 atoms, 4 k-points, 18 steps) to 6.2 min (240 atoms, 4 k-points, 17 steps) on 16 vCPUs, summing to 32 min.", "r²SCAN+rVV10 single point, 18 runs: from 11 s (80 atoms, 24 k-points) to 1.7 min (160 atoms, 6 k-points, cell with vacuum) on 16 vCPUs, summing to 14 min.", "r²SCAN+rVV10 single point with band energies, 6 runs: from 19 s (80 atoms, 12 k-points, bands at 1 k-point) to 4.9 min (240 atoms, 6 k-points, bands at 17 k-points, cell with vacuum) on 16 vCPUs, summing to 18 min.", "HSE06 single point with band energies (80 atoms, 12 k-points, bands at 1 k-point): 26 s on 32 vCPUs (AMD EPYC).", "HSE06 single point, 5 runs (160 atoms, cell with vacuum): from 2.2 min (2 k-points) to 5.5 min (4 k-points) on 16 vCPUs (Intel Xeon), summing to 17 min.", "Together these used 36 vCPU-hours.", "These runs were for 5 cuts of its faces together."]}}